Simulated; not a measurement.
{"formula": "Tb", "space_group": "P6_3/mmc", "property": "the elastic constants, and the bulk, shear and Young's moduli", "method": {"name": "small strains, starting from the crystal as relaxed in AM05", "program": "VASP 6.6.1", "run_in": "AM05", "as_run": ["VASP strained the relaxed crystal, in AM05."], "in_general": "The cell is strained slightly along each independent direction, its atoms are relaxed, and the elastic constants are read from the stresses, in the ground state's own method and magnetic order. The moduli are Hill's means for a dense polycrystal at 0 K. They say how a perfect crystal gives at first, and nothing of when it yields or breaks. Our DFT code, VASP or ABINIT gives the forces and stresses, and our own scripts fit the constants to them. Outside our DFT code they also relax the atoms, and they correct VASP's stress for its cutoff.", "caveats": ["Our PAW files hold the 4f electrons of Tb in the core, as those of a trivalent ion, so its 4f moments and levels are left out unless a method treats that shell by name."]}, "notes": ["VASP strained the relaxed crystal, in AM05."], "values": {"bulk_modulus_in_GPa": 41, "shear_modulus_in_GPa": 25, "Young's_modulus_in_GPa": 62}, "structure": {"cell": {"a": 3.568, "c": 5.59}, "sites": [["Tb", "2c", "1/3", "2/3", 0.25]], "relaxed_in": "AM05", "starting_structure": "a measured one from the Crystallography Open Database"}, "notes_on_the_results": {"notes": ["Elastic constants in GPa (atoms relaxed under strains of about 2%, x along a and y in the plane of a and b): C₁₁ = 72.8, C₁₂ = 21.2, C₁₃ = 23.1, C₃₃ = 86.0, C₄₄ = 22.5.", "A polycrystal, by Hill's mean: bulk modulus 40.6 GPa, shear modulus 25.0 GPa, Young's modulus 62.2 GPa, Poisson's ratio 0.24."]}, "run_times": {"this_calculation": ["The learned potential PET-OMat, finite-difference Hessian to precondition DFT's relaxation, 4 runs (2 atoms): 1 to 12 s each on 4 vCPUs (Intel Xeon), summing to 25 s.", "VASP, AM05 relaxation in a fixed cell for the elastic constants, 4 runs (2 atoms, 7,935 k-points): from 25 s (1 step) to 4.3 min (3 steps) on 16 vCPUs, summing to 9.3 min.", "Together these used 2.5 vCPU-hours."]}}